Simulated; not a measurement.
{"material": "amorphous Ge₇S₅₅Te₃₈", "nominal_atomic_percent": {"Ge": 7.0, "S": 55.0, "Te": 38.0}, "how_its_cells_were_made": "A learned potential (a NEP) cooled 6 melts of about 100 atoms (starting temperature 1200 K) at 0.7 K/ps, under 0.3 GPa, and another, PET-MAD, annealed them. VASP, in r²SCAN+rVV10 without spin, then relaxed each glass's atoms and volume at 0 K. The melts were cooled under a load, which was chosen to bring six trial glasses near their measured densities. So fast a quench leaves more disorder than a real glass has, and the composition may really crystallise or unmix.", "cell": "Number 6 of 6. One cell's values scatter about the glass's.", "atoms_in_the_cell": {"Ge": 7, "S": 55, "Te": 38}, "structure": {"method": "A learned potential's quench, last relaxed in r²SCAN+rVV10 by our DFT code.", "cubic_cell_side_angstrom": 14.414, "positions_angstrom": {"Ge": [[5.05, 13.23, 3.24], [4.99, 1.12, 10.97], [4.56, 6.47, 4.87], [1.28, 2.88, 7.42], [2.37, 0.6, 5.18], [5.35, 7.0, 1.49], [13.01, 4.86, 8.16]], "S": [[4.48, 11.44, 4.51], [13.46, 11.63, 4.8], [1.9, 9.11, 8.3], [13.73, 6.89, 7.89], [9.3, 11.7, 0.18], [2.57, 11.89, 5.11], [6.36, 7.36, 11.7], [2.57, 5.69, 4.09], [2.75, 13.31, 6.58], [11.27, 6.48, 3.86], [2.07, 4.45, 8.8], [2.02, 6.04, 13.55], [0.21, 0.69, 4.67], [9.04, 8.11, 8.56], [6.8, 14.41, 5.94], [10.75, 4.74, 8.16], [5.18, 13.46, 10.14], [13.84, 3.69, 6.43], [6.74, 10.21, 9.68], [0.31, 10.16, 8.81], [3.48, 0.43, 3.22], [3.2, 1.44, 12.22], [4.42, 4.94, 1.5], [1.27, 6.27, 5.56], [5.45, 12.43, 1.24], [4.3, 7.57, 6.73], [3.15, 9.68, 1.08], [8.87, 4.31, 2.87], [7.03, 5.5, 12.0], [7.1, 13.84, 3.97], [0.87, 0.92, 8.4], [12.89, 10.14, 11.93], [3.72, 10.51, 11.13], [7.45, 6.71, 0.77], [2.95, 2.6, 5.97], [3.51, 5.2, 12.38], [5.9, 3.84, 0.58], [12.52, 12.9, 9.17], [4.77, 9.63, 9.58], [5.3, 8.04, 3.45], [9.7, 10.12, 11.31], [5.05, 2.08, 8.94], [9.56, 8.28, 12.17], [5.84, 4.66, 4.99], [9.82, 9.91, 5.66], [12.92, 11.72, 2.82], [5.14, 4.09, 9.3], [6.83, 1.63, 12.06], [4.35, 8.41, 0.01], [8.03, 8.7, 0.9], [13.15, 3.67, 10.05], [11.28, 1.23, 2.76], [11.81, 2.86, 13.27], [8.75, 9.06, 2.75], [10.85, 13.06, 0.2]], "Te": [[14.31, 0.2, 0.52], [7.74, 2.31, 6.05], [11.1, 8.3, 14.26], [8.11, 5.47, 4.98], [2.96, 12.54, 10.11], [6.92, 11.73, 7.74], [9.63, 0.66, 1.15], [1.0, 3.9, 10.9], [10.43, 1.83, 6.51], [10.86, 14.24, 4.74], [7.21, 2.71, 2.37], [13.76, 7.4, 0.68], [13.54, 0.1, 6.85], [8.72, 14.11, 9.44], [1.85, 8.67, 5.76], [0.52, 6.97, 11.66], [11.23, 8.55, 2.79], [6.55, 14.31, 13.96], [3.8, 14.17, 13.98], [10.42, 7.72, 6.62], [1.37, 8.69, 2.4], [11.74, 13.13, 11.66], [6.99, 6.87, 8.11], [8.11, 11.69, 12.49], [13.49, 9.29, 5.53], [7.57, 4.59, 9.71], [13.91, 3.79, 14.07], [10.09, 4.45, 12.74], [7.41, 10.04, 5.65], [13.02, 4.95, 2.04], [10.46, 6.0, 10.35], [14.31, 14.17, 12.26], [10.45, 12.27, 8.14], [0.51, 12.05, 1.46], [10.52, 1.09, 10.88], [0.56, 9.56, 12.96], [13.0, 8.59, 9.85], [4.03, 7.03, 10.87]]}}, "density": {"method": "The volume that VASP's r²SCAN+rVV10 gave after the learned potential's quench.", "known_error": "It was about 4% under the measured density in 32 chalcogenide glasses and films.", "g_per_cm3": 3.95}, "thermal_conductivity": {"method": "Calculated by the harmonic theory of Allen and Feldman, in r²SCAN+rVV10 without spin, by our plane-wave PAW DFT code. That relaxed the cell's atoms again at its volume, to 0.003 eV/Å, and found its force constants by perturbation theory, at 300 eV and Γ. They were interpolated to 4×4×4 wavevectors, with the long-ranged forces of the Born charges. A mode's diffusivity sums its couplings to the others by the heat flux, and we gave that sum's delta function a Gaussian's standard deviation of 0.44 meV, which is four spacings of the lower half of the modes. The modes have Bose–Einstein statistics, and the structure is frozen at every temperature. Anharmonicity, the long free paths of sound waves, any electrons' heat and a film's interfaces are left out.", "known_error": "It usually reads low, and it failed its check on changes. For about 35 chalcogenide glasses and films at room temperature, it gave a median of about 0.75 of the measured value, and 0.6 to 1.15 for eight in ten. Most bulk selenides read about 0.7, as did Ge₂Sb₂Te₅, the best-measured film, while one laboratory's films and two Te-rich glasses mostly read high. It followed the changes among bulk Ge–Ga–Se glasses, but among like tellurides it did worse than assuming none. Other temperatures are unchecked, and many such glasses soften or crystallise below 600 K.", "cautions": ["Some of these results are doubtful; see the notes after them."], "at_300_k_w_per_m_k": 0.143, "along_x_y_and_z_at_300_k_w_per_m_k": [0.139, 0.127, 0.161], "by_temperature_w_per_m_k": {"100 K": 0.13, "150 K": 0.137, "200 K": 0.14, "250 K": 0.142, "300 K": 0.143, "400 K": 0.143, "500 K": 0.144, "600 K": 0.144}, "notes_on_the_results": {"cautions": ["In this cell, some interpolated modes away from Γ are imaginary, and are left out."]}}, "dielectric_response": {"method": "Perturbation theory in r²SCAN+rVV10 by our DFT code, on one shifted k-point, with the ions' part from the harmonic modes at Γ. One soft mode can dominate that part in a cell.", "known_error": "These weren't checked against measurements, and defect levels in a quenched cell's gap can inflate them. In 99 chalcogenide cells the electronic constant was a median 6% above that of a method in VASP, and the static one 9%. In this cell, the program warned that the k-points may be too few for this response.", "electronic_dielectric_constant": 10.3, "static_dielectric_constant": 19.3, "mean_born_charges_e": {"Ge": 2.86, "S": -1.07, "Te": 1.02}}, "run_times": ["r²SCAN+rVV10 relaxation, perturbation theory with a field and Allen–Feldman sums in our DFT code (100 atoms): 1,077 s on 16 vCPUs (AMD EPYC)."]}